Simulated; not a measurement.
{"formula": "SrB2S4", "space_group": "P2_1/c", "property": "relaxed structure and formation energy", "method": {"name": "r²SCAN", "program": "dft", "known_error": "On compounds other than oxides and halides in our tests, it missed measured formation enthalpies by 0.06 eV per atom and volumes by 1.6% on average. Its competing phases and elements may have used one too. Put on one zero, their energies agreed within 0.13 meV per atom in nine of ten, but about one magnetic run in fifty ended in another state."}, "notes": ["A learned potential took the relaxation's first steps, and DFT finished it. No distortion of lower symmetry was looked for, except any that an order of spins or orbitals brings, so the crystal may be unstable against one.", "The hull is built from a list of measured and predicted phases of these elements, in the same method. Most of those were relaxed by a learned potential and then loosely by DFT, which in a few left the potential's cell as it was.", "A label such as B1 counts that element's sites, in the structure's order.", "The gap in r²SCAN is typically 20 to 30% too narrow, by our tests."], "structure": {"cell": {"a": 6.512, "b": 14.204, "c": 6.12, "beta": 109.98}, "sites": [["Sr", "4e", 0.1889, 0.1032, 0.3043], ["B", "4e", 0.2709, 0.7278, 0.8202], ["B", "4e", 0.4657, 0.5839, 0.5689], ["S", "4e", 0.0857, 0.7389, 0.0062], ["S", "4e", 0.2673, 0.0075, 0.8563], ["S", "4e", 0.3708, 0.5998, 0.8301], ["S", "4e", 0.4724, 0.1957, 0.0609]], "relaxed_in": "r²SCAN", "before_relaxation": {"source": "a measured one from the Crystallography Open Database", "space_group": "P2_1/c", "cell": {"a": 6.476, "b": 14.147, "c": 6.092, "beta": 110.54}, "sites": [["Sr", "4e", 0.1881, 0.103, 0.3044], ["B", "4e", 0.2697, 0.7281, 0.821], ["B", "4e", 0.4639, 0.5839, 0.5668], ["S", "4e", 0.0824, 0.7381, 0.0041], ["S", "4e", 0.2656, 0.0075, 0.8504], ["S", "4e", 0.3675, 0.5992, 0.8279], ["S", "4e", 0.4708, 0.1964, 0.0593]]}}, "values": {"formation_energy_eV_per_atom": -1.101, "energy_above_hull_meV_per_atom": 0, "cohesive_energy_eV_per_atom": 4.81, "band_gap_eV": 3.12, "gap_is_direct": true, "least_direct_gap_eV": 3.12, "density_g_per_cm3": 2.97, "volume_Å3_per_atom": 19.0, "magnetic_order": "none", "dimensions_of_bonding": 3, "is_polar": false, "nearest_neighbours_Å": {"B–S": 1.88, "Sr–S": 2.97}, "neighbours": {"Sr": "9 S at 2.97 to 3.51 Å", "B1 and B2": "4 S at 1.88 to 1.97 Å", "S1 and S3": "2 B at 1.91 to 1.95 Å (107 to 108° apart) and 2 Sr at 2.97 to 3.11 Å", "S2": "2 B at 1.97 Å (83° apart) and 3 Sr (1 at 3.20, 1 at 3.25 and 1 at 3.51 Å)", "S4": "2 B at 1.88 and 1.92 Å (111° apart) and 2 Sr at 3.04 and 3.47 Å"}, "shortest_distances_of_other_pairs_Å": {"Sr–B": 3.71}, "lowest_mixture_of_other_formulas": [{"formula": "Sr3B2S6", "space_group": "C2/c", "share_of_atoms": 0.524, "formation_energy_eV_per_atom": -1.614, "structure_is_from": "the Materials Project"}, {"formula": "B2S3", "space_group": "Cm", "share_of_atoms": 0.476, "formation_energy_eV_per_atom": -0.5, "structure_is_from": "our own calculations"}], "energy_above_that_mixture_meV_per_atom": -18}, "measured": ["Measured at an unlisted temperature: a = 6.476 Å, b = 14.147 Å, c = 6.092 Å and β = 110.54° (European Journal of Solid State Inorganic Chemistry 29, 857, 1992; COD 4027828). The relaxed volume is 1.8% larger. In the measured cell, the relaxed fractional coordinates put every atom within 0.04 Å of its measured place.", "Measured: volume 18.67 Å³/atom (diffraction)."], "notes_on_the_results": {"notes": ["Through its 9 S, Sr shares edges with 5 Sr and 5 B, and corners with 2 Sr and 8 B. Through its 4 S, B1 shares edges with 2 Sr, and corners with 4 Sr and 4 B (B–S–B 107 to 111°). Through its 4 S, B2 shares edges with 3 Sr and 1 B, and corners with 4 Sr and 2 B (B–S–B 107 to 111°).", "The formation energy is relative to fcc Sr (ferromagnetic in r²SCAN, unlike the real metal; the moments lower that metal by about 8 meV per Sr atom), α-rhombohedral B and orthorhombic S₈.", "Another structure of this formula, one from Alexandria in space group Cccm, is level with the crystal, and its volume is about 3% larger.", "The relaxed crystal is itself among the listed phases, one from the Materials Project, and the Materials Project or the COD lists a sample in its space group.", "No moments survive from a start with parallel spins.", "The band gap is direct, at Γ."]}, "run_times": {"relaxation_and_ground_state": ["The learned potential PET-MAD, first guess at the structure, which DFT may not use (28 atoms): 13 s on 4 vCPUs (AMD EPYC).", "r²SCAN single point, 2 runs (28 atoms): 10 s (20 k-points, spin-polarised) and 13 s (80 k-points) on 16 vCPUs (AMD EPYC).", "r²SCAN relaxation (28 atoms, 20 k-points, 6 steps): 15 s on 16 vCPUs (AMD EPYC).", "r²SCAN single point with band energies, 2 runs (28 atoms, 20 k-points): 11 s (bands at 11 k-points) and 14 s (bands at 54 k-points) on 16 vCPUs (AMD EPYC).", "Together these used 18 vCPU-minutes."]}}